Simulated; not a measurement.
{"step": "SiF3N(CH3)2* → N(CH3)2* + SiF3*", "face": "tetragonal WSi₂(112)", "about": "Part of a network of reactions for the thermal atomic layer deposition of WSi2 on itself. The slab was cut from the crystal at rev-vdW-DF2's lattice (a = 3.226, c = 7.858 Å), and is 8.4 Å thick, with its lowest 57% of atoms held and Si outermost. In rev-vdW-DF2 it had the lowest surface energy of 19 endings of 9 low-index faces that aren't polar, each in its smallest cell, at chemical potentials midway between those of the film's equilibria with its two neighbouring solids. In rev-vdW-DF2's tests of this slab with Cl, CO and an adatom, a finer k-mesh than the energies' moved an energy of adsorption by up to 0.005 eV (0.3%), a wider cell (where the site was the same) by 0.04 eV (2.4%), and more held layers by 0.09 eV (5.5%), where the percentages are of those energies' mean size. Its outer atoms shift off their symmetric places, in patterns that lie within 0.02 eV a cell of one another. The film is taken to be this form of the crystal, though it may grow in another, or be amorphous.", "method": "Plane-wave PAW DFT in our DFT code. rev-vdW-DF2 made the structures and vibrations, from starts that learned potentials proposed, and r²SCAN+rVV10, optB88-vdW and RPBE are single points on those structures. optB88-vdW is close kin to rev-vdW-DF2, so their agreement shows little, and RPBE has no dispersion, so it binds large fragments too weakly. A star marks what is adsorbed. Each fragment is alone in its cell on a clean face, where a film that grows is crowded and rough. Energies are electronic, with no zero-point energy unless they say so. The slab is W24Si60, with its lowest 48 atoms held, in a cell of 1.24 nm² by 25 Å, with a dipole correction. Its k-mesh is 2×2 shifted for structures and 3×3 for energies, which are extrapolated from a Gaussian smearing of 0.2 eV. Each energy had a search for lower electronic states. rev-vdW-DF2's also tested for a magnet, and the other methods have spin only where it found one. Wavenumbers are with the slab held still, so by the reduced mass the stretch of a bond to one of its atoms is too low, by up to about half where that atom is much the lighter. Reactants and products are each at their lowest found, and apart, from runs that aren't among those timed here. For a metal complex that any cycle doses, a whole silane, H2, O2, O3 and N2O, that is only among the forms in which it lands from the gas. Free molecules and solids were relaxed in rev-vdW-DF2 too, in cells and meshes of their own, and each method has one cutoff for them and the slab. Atoms count as bonded within 1.22 times the sum of their covalent radii plus 0.1 Å, and hollows of different stacking aren't told apart.", "search": "The learned potential PET-MAD began 18 scans and 40 guesses with the bonds half made, and refined the lowest, which it also tried at 24 other places. Another learned potential climbed from 32 copies of the lowest tops. DFT tried 3 of the lowest paths, and a lower one may exist. Moves between sites and conformers are taken to be faster than the step. One calculator jumped between all these structures, which is the likely cause of any warning on its trajectory's energy.", "known_errors": ["Against 15 barriers of small molecules on Ru, Rh, Ir and NiAl, derived from measurements (three are those of functionals that match molecular beams, one of them RPBE), the mean absolute error was 0.41 eV (46% of the mean size) in rev-vdW-DF2, 0.50 (55%) in r²SCAN+rVV10, 0.35 (39%) in optB88-vdW and 0.16 (18%) in RPBE. On average rev-vdW-DF2 put the 7 from the gas 0.56 eV (77%) too low, the 5 splittings on the surface 0.29 eV (31%) too low and the 3 recombinations 0.28 eV (22%) too high. In rev-vdW-DF2, 29 differences between them of over 0.2 eV (0.87 on average) were 58% off, and 86% had the right sign. So rev-vdW-DF2 missed our pass mark (0.2 eV and 25%, with differences under 50% off and 85% right in sign). RPBE met it. Trends between faces are barely tested. No measured case had a halogen, a precursor or a large ligand, or was on Mo or a silicide.", "A random 162 steps were searched again on PET-MAD alone, about three times as hard and from another seed. In rev-vdW-DF2 its top was over 0.1 eV lower (about 14% of a typical barrier) in 24, and that much higher in 11. Only 10 of the lower ones were converged saddles that lead to the products, and those were at most 0.5 eV lower.", "As a test of the program alone, VASP made r²SCAN+rVV10 single points on the same structures for 1099 steps of smaller fragments without spin. Its barriers differed from our DFT code's by a mean 0.004 eV (0.6% of their mean size), and by at most 0.03."], "outcome": "The top is a saddle that was converged on DFT's forces, with a negative curvature along its mode. DFT relaxations from its two sides gave the structures before and after it. Those could stop at 0.05 eV/Å, so either may be a shelf and no true minimum.", "top_above_the_reactants_eV": {"rev-vdW-DF2": 0.62, "r²SCAN+rVV10": 0.7, "optB88-vdW": 0.66, "RPBE": 0.76, "range": "0.14 eV, 20% of their mean size (0.08 eV without RPBE)"}, "top_above_the_free_molecule_eV": {"rev-vdW-DF2": -0.22, "r²SCAN+rVV10": -0.31, "optB88-vdW": -0.24, "RPBE": 0.97, "range": "1.28 eV, 294% of their mean size (0.09 eV without RPBE)", "signs": "differ, but only by RPBE's"}, "reaction_energy_eV": {"rev-vdW-DF2": -0.67, "r²SCAN+rVV10": -0.61, "optB88-vdW": -0.69, "RPBE": -1.07, "range": "0.46 eV, 61% of their mean size (0.08 eV without RPBE)", "signs": "agree"}, "rates": {"about": "By transition-state theory, at kT/h over the highest in free energy of the top and the two sides, with no tunnelling, diffusion or count of equivalent paths. Where two fragments meet, a constant is per site, and is to be multiplied by both coverages. The adsorbate's atoms vibrate harmonically on a rigid slab, with imaginary modes and those under 50 cm⁻¹ raised to that, which understates the entropy of what is loosely bound.", "°C": [200, 300, 400], "forward": {"rev-vdW-DF2_zero_point_change_to_the_top_eV": -0.01, "rev-vdW-DF2_prefactor_over_the_top_at_300_°C_per_s": "9.0e+11", "log10_rate_constant_per_s": {"rev-vdW-DF2": [5.4, 6.5, 7.4], "r²SCAN+rVV10": [4.6, 5.8, 6.8], "optB88-vdW": [5.0, 6.2, 7.1], "RPBE": [3.9, 5.3, 6.3], "range": [1.5, 1.2, 1.1], "range_without_RPBE": [0.8, 0.7, 0.6]}}, "backward": {"rev-vdW-DF2_zero_point_change_to_the_top_eV": 0.05, "rev-vdW-DF2_prefactor_over_the_top_at_300_°C_per_s": "4.9e+10", "log10_rate_constant_per_s": {"rev-vdW-DF2": [-3.6, -1.1, 0.6], "r²SCAN+rVV10": [-3.8, -1.3, 0.4], "optB88-vdW": [-4.2, -1.7, 0.1], "RPBE": [-9.3, -5.9, -3.5], "range": [5.7, 4.8, 4.1], "range_without_RPBE": [0.6, 0.6, 0.5]}}, "from_the_gas": {"about": "Of an ideal gas that is trapped at every collision, and then either leaves or takes this step, on 15 sites a nm².", "collisions_per_site_and_s_at_10_Pa": [7100.0, 6500.0, 6000.0], "log10_chance_per_collision": {"rev-vdW-DF2": [-4.2, -4.4, -4.5], "r²SCAN+rVV10": [-3.2, -3.6, -3.9], "optB88-vdW": [-4.0, -4.2, -4.4], "RPBE": [-16.8, -14.9, -13.4], "range": [13.6, 11.3, 9.5], "range_without_RPBE": [1.0, 0.8, 0.6]}}}, "in_rev-vdW-DF2": {"apart": {"SiF3N(CH3)2*": "N to 1 Si", "N(CH3)2*": "N to 1 Si", "SiF3*": "Si to 1 Si"}, "along_the_path": {"before": {"eV_against_the_top_on_the_structures_mesh": -0.62, "parting_N5–Si10_Å": 1.77, "bonded": "N to 1 Si"}, "top": {"eV_against_the_top_on_the_structures_mesh": 0.0, "parting_N5–Si10_Å": 1.92, "bonded": "N to 1 Si"}, "after": {"eV_against_the_top_on_the_structures_mesh": -0.49, "parting_N5–Si10_Å": 3.7, "bonded": "N to 1 Si; Si to 1 Si"}}, "at_the_top": {"bonds_to_the_slab_Å": {"N5–Si(s)": [1.93]}, "own_bonds_Å": {"C1–N5": 1.5, "N5–C6": 1.5, "N5–Si10": 1.92, "Si10–F11": 1.6, "Si10–F12": 1.61, "Si10–F13": 1.61}, "bader_charge_e": -0.37, "bader_charges_e": {"C1": 0.26, "N5": -1.49, "C6": 0.27, "Si10": 2.95, "F11": -0.86, "F12": -0.84, "F13": -0.87}, "work_function_eV": {"clean": 4.63, "with_it": 4.37}, "largest_move_of_a_slab_atom_Å": 0.1, "wavenumbers_cm-1": "86i 40 55 68 85 138 196 212 240 265 279 305 313 327 346 415 483 566 760 828 847 877 972 1074 1087 1153 1193 1380 1407 1422 1427 1442 1449 2939 2942 3014 3015 3048 3060", "structure_Å": "C1 0.00 0.00 2.31; H2 0.62 -0.77 1.82; H3 0.08 -0.09 3.40; H4 0.35 0.99 1.98; N5 -1.43 -0.16 1.90; C6 -2.23 0.88 2.63; H7 -1.84 1.87 2.36; H8 -3.29 0.81 2.35; H9 -2.13 0.72 3.71; Si10 -2.06 -1.94 2.24; F11 -3.55 -1.55 2.67; F12 -1.18 -2.09 3.58; F13 -2.22 -3.52 1.93; Si(s) -1.55 0.12 -0.01"}}, "notes": ["SiF3N(CH3)2* is taken as it lands from the gas, with no full bond from its Si to the slab. A form with one may be much lower, and may be the one in which it lands on another face.", "In RPBE the reactant lies above the free molecule at this structure, so that method's rates here mean little."], "run_times": ["a search for a fragment's poses with the learned potential PET-MAD (97 atoms): 910 s on 16 vCPUs (Intel Xeon).", "a search for a step's saddles with the learned potential PET-MAD (97 atoms): 2,209 s on 16 vCPUs (AMD EPYC).", "rev-vdW-DF2 search for a saddle and its ends in our DFT code, with the learned potential PET-MAD choosing the steps, 2 runs (97 atoms): 475 to 2,204 s each on 16 vCPUs (AMD EPYC, Intel Xeon).", "rev-vdW-DF2 relaxation of a slab in our DFT code (84 atoms): 26 s on 16 vCPUs (AMD EPYC).", "rev-vdW-DF2 single point on a slab in our DFT code, with a search for lower electronic states, 3 runs (84 to 97 atoms): 16 to 386 s each on 16 vCPUs (AMD EPYC).", "r²SCAN+rVV10 single point on a slab in our DFT code, with a search for lower electronic states, 2 runs (84 to 97 atoms): 82 to 169 s each on 16 vCPUs (AMD EPYC).", "optB88-vdW single point on a slab in our DFT code, with a search for lower electronic states, 2 runs (84 to 97 atoms): 29 to 87 s each on 16 vCPUs (AMD EPYC, Intel Xeon).", "RPBE single point on a slab in our DFT code, with a search for lower electronic states, 2 runs (84 to 97 atoms): 19 to 124 s each on 16 vCPUs (AMD EPYC, Intel Xeon).", "searches for saddles and their ends with a learned potential, and not DFT (97 atoms): 16 s on one shared H100.", "rev-vdW-DF2 force constants of an adsorbate by finite differences in our DFT code, 3 runs (97 atoms): 331 to 790 s each on 16 vCPUs (AMD EPYC, Intel Xeon)."]}